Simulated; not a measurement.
{"formula": "YHf2Ga9", "space_group": "P4/mmm", "property": "plasma frequency and Fermi velocity", "method": {"name": "r²SCAN", "program": "The DFT code and BoltzTraP2 26.3.1", "known_error": "In our tests on 28 metals, its plasma frequencies missed the measured ones by 13% in the median and were mostly too high, most of all in the magnets Fe and FeSn, at 1.7 and 2.6 times the measured."}, "notes": ["BoltzTraP2 interpolated the bands from 1598 irreducible k-points. The sums over the Fermi surface are at 300 K, without spin–orbit coupling. The plasma frequency is Drude's, unscreened. All electrons are taken to have one mean free path λ, which isn't calculated. Correlations that make electrons heavier are left out."], "values": {"plasma_frequency_eV": 5.85, "rms_fermi_velocity_1e5_m_per_s": 8.55, "resistivity_times_mean_free_path_1e-16_ohm_m2": 13.4, "lowest_plasma_frequency_eV": 5.85, "highest_plasma_frequency_eV": 5.86, "resistivity_times_mean_free_path_along_best_axis_1e-16_ohm_m2": 13.2, "resistivity_times_mean_free_path_along_worst_axis_1e-16_ohm_m2": 13.9}, "structure": {"cell": {"a": 4.131, "c": 12.32}, "sites": [["Y", "1a", 0, 0, 0], ["Hf", "2g", 0, 0, 0.3394], ["Ga", "1c", 0.5, 0.5, 0], ["Ga", "2e", 0, 0.5, 0.5], ["Ga", "2h", 0.5, 0.5, 0.335], ["Ga", "4i", 0, 0.5, 0.1751]], "relaxed_in": "r²SCAN", "starting_structure": "a calculated one from the Alexandria database"}, "ground_state": {"method": "r²SCAN", "program": "dft", "energy_above_hull_meV_per_atom": 43, "magnetic_order": "none"}, "notes_on_the_results": {"notes": ["The plasma frequency is 5.85 eV in the ab plane and 5.86 along c, with a root mean square of 5.85. On their own k-mesh, these sums have 0.31 states per eV and atom at the Fermi level.", "The resistivity times λ is 13.2 × 10⁻¹⁶ Ω m² in the ab plane and 13.9 along c, with a harmonic mean of 13.4."]}, "run_times": {"this_property": ["r²SCAN single point with band energies (12 atoms, 200 k-points, bands at 50 k-points): 18 s on 4 vCPUs (AMD EPYC).", "r²SCAN single point with band energies, 8 runs (12 atoms, 200 k-points): from 10 s (bands at 105 k-points) to 51 s (bands at 1,598 k-points) on 16 vCPUs (AMD EPYC), summing to 3.3 min.", "BoltzTraP2, band interpolation and Boltzmann transport, 5 runs (12 atoms): from 12 s (6 bands, 50 irreducible k-points) to 36 s (7 bands, 1,598 irreducible k-points) on 4 vCPUs (AMD EPYC), summing to 94 s.", "Together these used 60 vCPU-minutes."]}}